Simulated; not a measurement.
{"fragment": "SiCl2F", "formula": "SiCl2F", "face": "HfSi(210)", "about": "Part of a network of reactions for the thermal atomic layer deposition of HfSi on itself. The slab was cut from the crystal at rev-vdW-DF2's lattice (a = 6.878, b = 3.778, c = 5.234 Å), and is 6.0 Å thick, with its lowest 42% of atoms held and Si outermost. In rev-vdW-DF2 it had the lowest surface energy of 39 endings of 9 low-index faces that aren't polar, each in its smallest cell, at chemical potentials midway between those of the film's equilibria with its two neighbouring solids. In rev-vdW-DF2's tests of this slab with Cl, CO and an adatom, a finer k-mesh than the energies' moved an energy of adsorption by up to 0.004 eV (0.2%), a wider cell (where the site was the same) by 0.009 eV (0.5%), and more held layers by 0.07 eV (4.1%), where the percentages are of those energies' mean size.", "method": "Plane-wave PAW DFT. rev-vdW-DF2 made the structures and vibrations, from starts that learned potentials proposed, and r²SCAN+rVV10, optB88-vdW and RPBE are single points on those structures. optB88-vdW is close kin to rev-vdW-DF2, so their agreement shows little, and RPBE has no dispersion, so it binds large fragments too weakly. A star marks what is adsorbed. Each fragment is alone in its cell on a clean face, where a film that grows is crowded and rough. Energies are electronic, with no zero-point energy unless they say so. The slab is Hf24Si24, with its lowest 20 atoms held, in a cell of 1.07 nm² by 22.5 Å, with a dipole correction. Its k-mesh is 2×2 shifted for structures and 3×3 for energies, which are extrapolated from a Gaussian smearing of 0.2 eV. Each energy had a search for lower electronic states. rev-vdW-DF2's also tested for a magnet, and the other methods have spin only where it found one. Free molecules and solids were relaxed in rev-vdW-DF2 too, in cells and meshes of their own, and each method has one cutoff for them and the slab. Atoms count as bonded within 1.22 times the sum of their covalent radii plus 0.1 Å, and hollows of different stacking aren't told apart. Wavenumbers are with the slab held still, so by the reduced mass the stretch of a bond to one of its atoms is too low, by up to about half where that atom is much the lighter.", "search": "The learned potential PET-MAD relaxed 112 starts, which were made by docking it at random sites. It then tried 64 changes to the lowest. Another learned potential relaxed 144 more starts. DFT relaxed 4 of the proposed structures.", "known_errors": ["Against 9 binding energies of H, O and small molecules on Ru, Rh and Ir, derived from measurements, the mean absolute error was 0.33 eV (29% of the mean size) in rev-vdW-DF2, 0.49 (43%) in r²SCAN+rVV10, 0.33 (29%) in optB88-vdW and 0.29 (25%) in RPBE. In rev-vdW-DF2, all of them were too strong. RPBE's error is mostly that of NH₃ and two alkanes, which it binds too weakly or not at all. In rev-vdW-DF2, 7 differences between them of over 0.2 eV (0.61 on average) were 25% off, and 100% had the right sign. So rev-vdW-DF2 missed our pass mark (0.2 eV and 25%, with differences under 50% off and 85% right in sign). Trends between faces are barely tested. No measured case had a halogen, a precursor or a large ligand, or was on Mo or a compound.", "A random 75 early fragments were searched again, about three times as hard and from another seed. In rev-vdW-DF2 that found a state over 0.1 eV lower (3% of a mean formation energy) in 6 of them, by at most 0.8 eV. The larger ones among them had had about 50 to 65 starts on PET-MAD, where later ones have 112."], "first_starts_that_became_something_else_on_PET-MAD": {"SiClF* + Cl*": 13, "SiF* + 2 Cl*": 3, "SiCl2* + F*": 1, "SiCl* + Cl* + F*": 1}, "formation_energy_eV": {"reaction": "HF(g) + SiH4(g) + 2 HCl(g) → SiCl2F* + 3.5 H2(g)", "rev-vdW-DF2": -4.63, "r²SCAN+rVV10": -4.71, "optB88-vdW": -4.75, "RPBE": -3.36, "range": "1.39 eV, 32% of their mean size (0.12 eV without RPBE)", "signs": "agree"}, "in_rev-vdW-DF2": {"bonded": "Si to 1 Hf; Cl to 1 Hf (×2)", "bonds_to_the_slab_Å": {"Si2–Hf(s)": [2.62], "Cl3–Hf(s)": [2.63], "Cl4–Hf(s)": [2.67]}, "own_bonds_Å": {"F1–Si2": 1.61, "Si2–Cl3": 2.31, "Si2–Cl4": 2.29}, "bader_charge_e": -0.82, "bader_charges_e": {"F1": -0.86, "Si2": 1.44, "Cl3": -0.7, "Cl4": -0.7}, "work_function_eV": {"clean": 4.4, "with_it": 4.94}, "d_band_centre_of_the_bonded_atoms_when_clean_eV": 1.4, "largest_move_of_a_slab_atom_Å": 0.19, "wavenumbers_cm-1": "68 72 84 128 155 164 180 207 230 295 347 816", "poses_and_their_eV_above_it_on_the_structures_mesh": [["Si to 1 Hf; Cl to 1 Hf (×2)", 0.0], ["Si to 1 Hf; Cl to 1 Hf (×2)", 0.3], ["F to 1 Hf; Si to 2 Hf; Cl to 1 Hf", 0.31], ["F to 1 Hf; Si to 2 Hf; Cl to 1 Hf", 0.33]], "structure_Å": "F1 0.00 0.00 3.05; Si2 -0.71 -0.45 1.67; Cl3 -2.81 0.33 2.22; Cl4 -1.06 -2.64 2.27; Hf(s) -0.11 -0.16 -0.85; Hf(s) -3.11 1.17 -0.25; Hf(s) -0.76 -3.41 -0.27"}, "run_times": ["a search for a fragment's poses with the learned potential PET-MAD (52 atoms): 177 s on 16 vCPUs (Intel Xeon).", "relaxations with a learned potential, and not DFT (52 atoms): 27 s on one shared H100.", "rev-vdW-DF2 relaxation of a slab, 5 runs (48 to 52 atoms): 56 to 199 s each on 16 vCPUs (AMD EPYC, Intel Xeon).", "rev-vdW-DF2 single point on a slab, with a search for lower electronic states, 3 runs (48 to 52 atoms): 25 to 248 s each on 16 vCPUs (AMD EPYC, Intel Xeon).", "r²SCAN+rVV10 single point on a slab, with a search for lower electronic states, 2 runs (48 to 52 atoms): 90 to 94 s each on 16 vCPUs (AMD EPYC).", "optB88-vdW single point on a slab, with a search for lower electronic states, 2 runs (48 to 52 atoms): 50 to 122 s each on 16 vCPUs (AMD EPYC, Intel Xeon).", "RPBE single point on a slab, with a search for lower electronic states, 2 runs (48 to 52 atoms): 24 to 45 s each on 16 vCPUs (AMD EPYC, Intel Xeon).", "rev-vdW-DF2 force constants of an adsorbate by finite differences in the DFT code (52 atoms): 309 s on 16 vCPUs (Intel Xeon)."]}